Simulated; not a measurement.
{"material": "amorphous SiO₂/largely crystalline HfO₂ with an oxide layer of 75% Ga and 25% Sm", "family": "dipole layers between amorphous silica and largely crystalline hafnia", "design": {"dopant": "Ga", "codopant": "Sm", "share": 25}, "added_cations_1e14_per_cm2": {"Ga": 5.44, "Sm": 1.81}, "method": "Learned potentials made this structure. NEP89 quenched the two films, and PET-MAD relaxed them, and then, with every mass set to 25 u, melted the middle of the stack at 5000 K, held it at 3200 K for 4.5 ps, cooled it to 1400 K in 9 ps and then to 100 K, and relaxed it. r²SCAN in our DFT code at 500 eV (PAW, Γ point, dipole correction) then relaxed it for up to 12 steps, towards 0.12 eV/Å. Atoms tagged 0 stayed where the potentials put them, and those tagged 2 moved as one body. The undoped stacks' and crystalline oxides' values were calculated beforehand in our DFT code, with the same PAW files. A threshold shift is the vacuum step of a blank, which is the same stack with a layer of HfO₂, less this stack's. The learned potential is poor for open 4f shells, so it melted Y in place of Sm, and only the DFT relaxation tells the two apart. There Sm is trivalent, with its 4f electrons held in the core, so their levels are left out of the gap.", "check_against_measurements": "This method missed its check: for six elements, differences between mean shifts were 0.32 V off, where 0.25 was allowed and predicting no change gives 0.44. That supports a large change's direction, and not its size. The other quantities are unchecked. No measured shift was compared for Ga. No measured shift was compared for Sm.", "limits": "There is no silicon channel, gate metal or fixed charge, and the layer was put at the interface by hand. The potentials have no explicit long-range electrostatics. PET-MAD's energies favour large dipoles more than r²SCAN's do, so it probably exaggerates differences between layers. The slab's free faces can set its gap. The melt's height is fixed by an assumed volume for each oxide, which the added thickness mostly repeats.", "note": "This is one small glass. Its step scatters from glass to glass by 0.6 to 1.2 V, depending on the layer, so only the mean of many is a prediction. A state's shares are as our DFT code divides it among the atoms, and another division would give other shares.", "caution": "Some of these results are doubtful; see the notes after them.", "zero_of_the_shifts": "The blank only adds HfO₂ to HfO₂, which should shift nothing, yet its vacuum step lies 0.26 ± 0.05 V from that of the stack with no layer, for an unknown cause. So the zero of these shifts is unsure by about that much, and those from the blank were mostly more negative than the measured ones. This layer's mean shift is negative from the blank and positive from the stack with no layer, so the calculation doesn't show which way it moves a threshold.", "threshold_shift_of_all_cells_V": {"mean": -0.118, "standard_error": 0.086, "cells": 127, "mean_from_the_stack_with_no_layer": 0.145}, "r2SCAN": {"vacuum_step_hafnia_less_silica_eV": -1.712, "slab_gap_eV": 4.08, "highest_filled_state_shares": {"Si": 0.02, "O": 0.95, "Hf": 0.01, "Ga": 0.0, "Sm": 0.01}, "lowest_empty_state_shares": {"Si": 0.0, "O": 0.39, "Hf": 0.61, "Ga": 0.0, "Sm": 0.0}, "threshold_shift_V": 0.339, "largest_force_left_eV_per_angstrom": 0.047, "dopants": {"Ga": {"effective_coordination_number": 4.06, "oxygen_bond_angstrom": 1.858, "share_of_its_oxygens_on_Si": 0.43, "share_of_its_oxygens_on_Hf": 0.7}, "Sm": {"effective_coordination_number": 5.64, "oxygen_bond_angstrom": 2.346, "share_of_its_oxygens_on_Si": 0.46, "share_of_its_oxygens_on_Hf": 0.62}}, "Si_O_Si_bridges": 41, "oxygens_on_one_Si": 15, "O_O_bonds": 0}, "structure_from_the_learned_potentials": {"cell_angstrom": [10.5, 10.5, 29.0], "elements": "Si Si Si O Si O Si O O O O Si Si Si Si O O Si O Si Si O O Si O Si O O Si O O Si O Si O Si Si O Si Si Si O O O O O O O O Si O O O O Si O O O O O O O O O O O O O O O O O O Hf Hf O O O O O O O O O Hf O O O O O O O O Hf O O O Hf O Hf O O Hf O Hf Hf Hf O O O Hf O O Hf Hf O O Hf O O Hf Hf O O O Hf Hf O O Hf Hf O Hf O O O O Hf Hf O O Hf O O O Ga O O O Sm O O O O Ga O Ga Ga O Sm Ga Ga O O", "tags": "10111100011101110101110110100110100001000111000001010100100100000101011121111211211122212221211122121122112222222211222211212111121121211212122111111111111111111111", "positions_angstrom": [[3.228, 8.749, 13.473], [4.583, 10.281, 6.412], [6.276, 4.457, 12.605], [10.372, 9.765, 13.206], [7.166, 6.933, 11.156], [8.562, 3.808, 10.317], [7.96, 3.932, 8.798], [3.571, 0.845, 5.654], [2.392, 4.998, 7.916], [2.344, 1.164, 12.757], [5.968, 6.783, 10.019], [6.264, 2.157, 14.481], [2.43, 1.911, 6.171], [3.508, 0.643, 11.704], [4.724, 2.932, 10.767], [2.986, 0.631, 10.158], [4.439, 0.126, 8.015], [1.976, 4.514, 11.022], [9.932, 1.533, 7.67], [9.79, 2.811, 10.699], [3.442, 10.034, 16.342], [4.503, 7.756, 13.712], [4.771, 2.489, 9.193], [0.307, 8.307, 12.536], [6.03, 3.767, 11.135], [3.667, 1.329, 8.817], [2.685, 5.81, 10.217], [2.744, 3.464, 5.743], [8.448, 7.494, 6.969], [7.159, 5.793, 12.346], [4.025, 9.771, 12.426], [3.612, 7.319, 6.699], [1.462, 4.942, 12.485], [7.721, 10.218, 6.231], [0.664, 5.128, 6.05], [2.115, 6.365, 8.748], [6.062, 6.389, 8.438], [4.831, 1.548, 11.632], [2.249, 4.91, 6.291], [8.604, 1.15, 8.524], [9.87, 1.815, 6.067], [3.243, 3.485, 11.096], [10.402, 8.278, 10.957], [8.551, 6.608, 10.352], [9.361, 3.34, 5.729], [0.924, 1.578, 5.602], [7.606, 2.42, 8.339], [9.434, 7.773, 8.247], [8.337, 8.736, 5.929], [9.857, 7.303, 9.733], [4.711, 6.505, 7.577], [3.079, 1.145, 16.027], [7.852, 10.403, 7.843], [7.111, 8.365, 11.844], [9.651, 4.77, 6.473], [9.295, 4.494, 8.045], [0.584, 6.39, 9.279], [6.132, 10.405, 5.885], [3.072, 6.178, 5.643], [9.836, 2.442, 12.281], [4.128, 8.732, 6.113], [7.008, 7.414, 7.663], [8.808, 6.131, 6.139], [6.715, 4.896, 8.427], [2.352, 7.602, 7.709], [10.234, 7.11, 13.512], [8.712, 0.802, 5.487], [1.942, 8.203, 12.664], [2.51, 1.845, 7.798], [9.31, 1.342, 10.012], [4.782, 4.934, 12.946], [0.738, 3.562, 10.382], [8.612, 1.763, 23.439], [3.006, 0.049, 19.382], [8.613, 0.168, 19.298], [2.1, 1.813, 18.916], [2.146, 9.794, 17.392], [8.581, 3.514, 21.485], [1.919, 5.186, 19.593], [4.713, 2.457, 14.119], [0.927, 8.749, 23.513], [10.368, 8.471, 16.056], [7.398, 4.975, 18.952], [10.463, 5.419, 15.599], [4.736, 5.251, 21.969], [8.615, 8.756, 23.449], [8.579, 0.002, 21.493], [6.42, 2.096, 16.118], [5.856, 3.505, 21.673], [3.366, 1.756, 23.451], [8.584, 7.013, 21.484], [4.982, 3.6, 18.008], [0.611, 7.008, 21.684], [3.357, 3.583, 19.294], [1.801, 8.754, 19.639], [9.792, 5.288, 19.827], [3.367, 8.746, 23.439], [7.325, 7.004, 23.066], [4.503, 1.767, 19.861], [9.992, 5.26, 21.97], [6.964, 3.462, 13.707], [1.357, 2.663, 14.697], [7.32, 3.509, 23.065], [3.332, 6.985, 21.491], [8.303, 6.811, 19.379], [0.383, 1.376, 13.473], [9.992, 8.754, 21.982], [3.326, 0.008, 21.494], [3.327, 3.496, 21.485], [3.365, 5.242, 23.445], [9.992, 1.757, 21.977], [0.925, 1.757, 23.508], [0.922, 5.257, 23.503], [7.323, 0.006, 23.073], [9.032, 6.841, 15.682], [4.746, 5.261, 15.849], [0.604, 3.507, 21.687], [2.076, 0.003, 23.083], [6.176, 8.752, 23.497], [0.605, 0.004, 21.699], [8.746, 3.454, 19.38], [3.047, 6.976, 19.432], [6.171, 5.256, 23.495], [7.431, 2.015, 19.021], [8.612, 5.264, 23.436], [0.556, 5.205, 18.053], [5.908, 5.532, 17.555], [10.048, 3.446, 17.831], [9.763, 1.746, 19.951], [2.075, 6.999, 23.076], [0.46, 8.676, 18.016], [1.684, 6.924, 17.692], [4.735, 1.756, 21.975], [6.639, 7.402, 18.448], [6.173, 1.762, 23.498], [2.244, 4.168, 17.324], [4.434, 8.751, 19.689], [4.743, 8.75, 21.973], [5.776, 1.706, 17.948], [5.851, 0.006, 21.689], [9.404, 8.694, 19.659], [2.076, 3.503, 23.074], [5.857, 7.001, 21.674], [4.455, 5.308, 19.9], [9.566, 6.831, 17.782], [3.032, 5.736, 16.594], [2.531, 6.18, 14.855], [6.786, 0.745, 13.908], [10.061, 0.047, 17.922], [0.929, 1.792, 16.977], [8.066, 8.56, 14.858], [6.881, 10.212, 18.346], [10.023, 0.904, 15.238], [4.339, 0.235, 17.878], [4.298, 6.0, 14.236], [2.81, 9.491, 14.836], [9.508, 9.684, 14.986], [3.068, 2.085, 14.467], [4.794, 9.04, 16.332], [6.352, 9.2, 13.612], [0.941, 5.705, 14.033], [5.551, 8.922, 18.088], [4.182, 6.695, 17.78], [7.383, 5.952, 16.241]]}, "structure_after_r2SCAN": {"cell_angstrom": [10.5, 10.5, 29.0], "elements": "Si Si Si O Si O Si O O O O Si Si Si Si O O Si O Si Si O O Si O Si O O Si O O Si O Si O Si Si O Si Si Si O O O O O O O O Si O O O O Si O O O O O O O O O O O O O O O O O O Hf Hf O O O O O O O O O Hf O O O O O O O O Hf O O O Hf O Hf O O Hf O Hf Hf Hf O O O Hf O O Hf Hf O O Hf O O Hf Hf O O O Hf Hf O O Hf Hf O Hf O O O O Hf Hf O O Hf O O O Ga O O O Sm O O O O Ga O Ga Ga O Sm Ga Ga O O", "tags": "10111100011101110101110110100110100001000111000001010100100100000101011121111211211122212221211122121122112222222211222211212111121121211212122111111111111111111111", "positions_angstrom": [[3.099, 8.814, 13.416], [4.583, 10.281, 6.412], [6.223, 4.593, 12.535], [10.292, 9.852, 13.1], [7.168, 7.014, 11.106], [8.547, 3.84, 10.31], [7.96, 3.932, 8.798], [3.571, 0.845, 5.654], [2.392, 4.998, 7.916], [2.29, 1.268, 12.683], [5.955, 6.81, 10.003], [6.165, 2.35, 14.405], [2.43, 1.911, 6.171], [3.449, 0.706, 11.661], [4.715, 2.965, 10.753], [2.941, 0.647, 10.124], [4.439, 0.126, 8.015], [1.962, 4.537, 10.98], [9.932, 1.533, 7.67], [9.776, 2.848, 10.661], [3.312, 10.207, 16.2], [4.367, 7.834, 13.66], [4.771, 2.489, 9.193], [0.212, 8.381, 12.461], [6.016, 3.81, 11.108], [3.667, 1.329, 8.817], [2.704, 5.832, 10.202], [2.744, 3.464, 5.743], [8.448, 7.494, 6.969], [7.132, 5.913, 12.321], [3.91, 9.825, 12.375], [3.612, 7.319, 6.699], [1.404, 4.995, 12.415], [7.721, 10.218, 6.231], [0.664, 5.128, 6.05], [2.115, 6.365, 8.748], [6.062, 6.389, 8.438], [4.798, 1.571, 11.61], [2.249, 4.91, 6.291], [8.604, 1.15, 8.524], [9.87, 1.815, 6.067], [3.226, 3.505, 11.077], [10.352, 8.348, 10.88], [8.547, 6.608, 10.333], [9.361, 3.34, 5.729], [0.924, 1.578, 5.602], [7.606, 2.42, 8.339], [9.434, 7.773, 8.247], [8.337, 8.736, 5.929], [9.849, 7.302, 9.717], [4.711, 6.505, 7.577], [3.004, 1.303, 15.837], [7.852, 10.403, 7.843], [7.133, 8.476, 11.725], [9.651, 4.77, 6.473], [9.295, 4.494, 8.045], [0.584, 6.383, 9.295], [6.132, 10.405, 5.885], [3.072, 6.178, 5.643], [9.756, 2.537, 12.25], [4.128, 8.732, 6.113], [7.008, 7.414, 7.663], [8.808, 6.131, 6.139], [6.715, 4.896, 8.427], [2.352, 7.602, 7.709], [10.103, 7.177, 13.402], [8.712, 0.802, 5.487], [1.837, 8.252, 12.592], [2.51, 1.845, 7.798], [9.308, 1.362, 10.011], [4.719, 5.104, 12.768], [0.736, 3.564, 10.342], [8.446, 1.96, 23.27], [2.854, 0.23, 19.228], [8.465, 0.36, 19.138], [1.966, 2.005, 18.82], [1.996, 10.01, 17.247], [8.416, 3.711, 21.316], [1.77, 5.386, 19.447], [4.627, 2.7, 14.008], [0.762, 8.946, 23.343], [10.296, 8.605, 15.902], [7.255, 5.166, 18.786], [10.342, 5.542, 15.518], [4.571, 5.448, 21.8], [8.45, 8.952, 23.279], [8.414, 0.199, 21.324], [6.303, 2.296, 16.036], [5.691, 3.701, 21.503], [3.201, 1.952, 23.282], [8.419, 7.21, 21.314], [4.835, 3.78, 17.888], [0.446, 7.204, 21.514], [3.2, 3.774, 19.138], [1.652, 8.942, 19.485], [9.638, 5.485, 19.667], [3.202, 8.943, 23.27], [7.16, 7.201, 22.896], [4.367, 1.95, 19.704], [9.826, 5.456, 21.801], [6.898, 3.651, 13.68], [1.26, 2.832, 14.544], [7.155, 3.706, 22.896], [3.167, 7.182, 21.322], [8.151, 7.005, 19.217], [0.325, 1.466, 13.383], [9.826, 8.951, 21.813], [3.161, 0.205, 21.325], [3.162, 3.692, 21.316], [3.2, 5.439, 23.276], [9.827, 1.954, 21.808], [0.76, 1.954, 23.338], [0.757, 5.454, 23.334], [7.158, 0.203, 22.904], [8.912, 6.978, 15.539], [4.605, 5.36, 15.719], [0.439, 3.704, 21.517], [1.911, 0.199, 22.913], [6.011, 8.949, 23.328], [0.44, 0.201, 21.53], [8.584, 3.644, 19.219], [2.905, 7.166, 19.262], [6.006, 5.452, 23.325], [7.285, 2.194, 18.885], [8.447, 5.46, 23.267], [0.399, 5.404, 17.906], [5.766, 5.707, 17.406], [9.874, 3.667, 17.681], [9.62, 1.939, 19.777], [1.91, 7.196, 22.907], [0.312, 8.861, 17.863], [1.543, 7.11, 17.544], [4.57, 1.953, 21.806], [6.49, 7.59, 18.297], [6.008, 1.959, 23.329], [2.102, 4.336, 17.199], [4.294, 8.938, 19.528], [4.578, 8.947, 21.803], [5.624, 1.883, 17.835], [5.686, 0.202, 21.519], [9.251, 8.879, 19.507], [1.91, 3.7, 22.905], [5.692, 7.198, 21.505], [4.312, 5.516, 19.731], [9.418, 7.021, 17.628], [2.9, 5.889, 16.454], [2.391, 6.268, 14.717], [6.685, 0.943, 13.834], [9.886, 0.206, 17.752], [0.786, 1.998, 16.826], [7.972, 8.706, 14.774], [6.73, 10.397, 18.199], [9.905, 1.037, 15.098], [4.193, 0.402, 17.729], [4.159, 6.065, 14.1], [2.643, 9.595, 14.742], [9.417, 9.815, 14.864], [2.985, 2.274, 14.307], [4.676, 9.23, 16.171], [6.228, 9.348, 13.496], [0.8, 5.753, 13.931], [5.414, 9.102, 17.926], [4.039, 6.886, 17.602], [7.247, 6.125, 16.093]]}, "notes_on_the_results": {"known_limit": "Where our DFT code holds a lanthanide's 4f shell in the core, it uses pslibrary's PAW files with an added f projector. That projector was set by agreement with VASP, so a repeat in VASP isn't wholly independent. "}, "run_times": ["melt and quench of 2 cells with the learned potential PET-MAD, 64 runs (164 atoms): 2,119 to 5,181 s each on 4 vCPUs (AMD EPYC, Intel Xeon).", "r²SCAN relaxation in our DFT code, 128 runs (164 atoms): 123 to 855 s each on 16 vCPUs (AMD EPYC, Intel Xeon).", "HSE06 single point in our DFT code, 4 runs (164 atoms): 440 to 937 s each on 16 vCPUs (AMD EPYC, Intel Xeon)."]}